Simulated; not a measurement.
{"material": "W on GaSb(001)", "family": "semiconductors under one contact", "design": {"semiconductor": "GaSb", "face": "(001)", "contact": "W"}, "name": "W on GaSb(001)", "semiconductor": "GaSb", "semiconductor_face": "(001)", "contact": "W", "contact_structure": "bcc", "contact_space_group": "Im-3m", "spin": "none, so any magnetic order is left out", "terminating_element": null, "segregated_element": null, "method": "Periodic cells of alternating semiconductor and contact, each with two interfaces and its own orientation of the contact, which takes the strain. The learned potential PET-MAD chose each cell's endings and arrangement. Our DFT code then relaxed all but the semiconductor's middle in r²SCAN (PAW, 480 eV). A barrier joins r²SCAN's Fermi level to the bulk's HSE06 band edges through the electrostatic potential in that middle, with spin–orbit coupling in the valence edge. It and the interface energy are means of the cell's two interfaces. The interface energy is against the bulk semiconductor and the strained contact, whose strain energy is the learned potential's, at the chemical potentials given, and against the pure element for any added atoms. A relaxation has settled once its forces are under 0.12 eV/Å and the next step promises under 0.03 eV, or once they are under 0.35 eV/Å and two steps have gained under 0.03 eV.", "check_against_measurements": {"summary": "The calculated electron barriers were compared with 84 published values, for cleanly laid metals and a few silicides on 16 semiconductors, and their difference between two semiconductors under one contact was 0.42 eV off (root mean square), or 0.38 eV without two partly finished cases. Diamond, SiC, GaN and ZnO were then set aside, as their barriers had been 0.6 to 1.2 eV off in separate checks of changing the contact, and on the other eleven it was 0.30 eV off, against 0.58 eV for predicting none, with barriers that were 0.16 eV too low on average, and nearly 0.4 eV on ZnS, ZnTe and CdTe. The difference between two contacts on one III–V crystal was worse than predicting none, and so was that between two nitrides or other such compounds on Si or Ge. On Ge, counting a later comparison, six of the seven contacts that were calculated under 0.35 eV measure 0.49 to 0.60. The ordered alloys, InAs, GaSb, AlSb, AlP, BP, BAs, BeTe, CdSe, the polar faces of CdS, compound contacts on any of these but Si and Ge, hole barriers, interface energies and the effect of changing the face are unchecked.", "properties": {"electron barrier": {"bar": "missed, with an error in a change of 0.42 eV, against a bar of 0.40 and 1.50 for predicting no change, once two partly finished cases are counted", "least_change_taken_as_resolved": "0.45 eV"}}, "failed": {"a barrier's change between two contacts on one III–V crystal": "an error in a change of 0.22 eV, against a bar of 0.40 and 0.17 for predicting no change", "a barrier's change between two nitrides or other such compounds on Si or Ge": "an error in a change of 0.36 eV, against a bar of 0.40 and 0.26 for predicting no change"}}, "notes": ["every interface is clean and at 0 K; the search lets the outer 3 to 4 Å of each crystal mix, which for a reactive metal can take up most or all of the contact, as that may be only 11 Å thick", "the search is short and can miss the lowest arrangement, and the barriers have no image lowering or band bending", "VASP supplied the band edges' small steps from the k-mesh to the true extrema, and the spin–orbit shift", "the k-mesh is shifted to leave out the zone's centre, so states at a band's very edge aren't sampled; a negative barrier means that the Fermi level lies in the band, and its size is rough"], "caution": "Some of these results are doubtful; see the notes after them.", "electron_barrier_eV": 0.38, "hole_barrier_eV": 0.16, "hse06_band_gap_eV": 0.54, "interface_energy_J_per_m2": 1.92, "values_are": "means over the cells", "cells_without_a_result": 0, "barrier_standard_error_eV": 0.14, "barrier_standard_error_is": "from the difference between a cell's two interfaces", "chemical_potentials_against_the_elements_eV": {"Ga": -0.23, "Sb": -0.23, "W": 0.0}, "cells": [{"contact_face": "(110)", "contact_strains_percent": [2.6, -3.2], "area_angstrom2": 56.4, "formula": "Ga23Sb25W48", "electron_barrier_eV": 0.22, "hole_barrier_eV": 0.32, "interface_energy_J_per_m2": 1.75, "rough_electron_barriers_at_the_semiconductors_upper_and_lower_faces_from_the_field_in_its_middle_eV": [-0.09, 0.52], "k_mesh": [6, 4, 1], "largest_force_eV_per_angstrom": 0.098, "relaxation_settled": true, "thickest_mixed_layer_angstrom": 0.0, "contact_atoms": 48, "contact_atoms_over_3.6_angstrom_from_the_semiconductors": 32, "structure_from_the_learned_potential": {"lattice_angstrom": [[4.336, 4.336, 0.0], [-8.672, 4.336, 0.0], [1.967, -3.348, 37.384]], "species": ["W", "W", "W", "W", "W", "W", "W", "W", "W", "W", "W", "W", "W", "W", "W", "W", "Ga", "Ga", "Sb", "Ga", "Sb", "Sb", "Sb", "Sb", "Sb", "Ga", "Ga", "Ga", "Sb", "Sb", "Sb", "Ga", "Ga", "Ga", "Sb", "Sb", "Sb", "Ga", "Ga", "Ga", "Sb", "Sb", "Sb", "Ga", "Ga", "Ga", "Sb", "Sb", "Sb", "Ga", "Ga", "Ga", "Sb", "Sb", "Sb", "Ga", "Ga", "Ga", "Sb", "Sb", "Sb", "Sb", "Ga", "Ga", "W", "W", "W", "W", "W", "W", "W", "W", "W", "W", "W", "W", "W", "W", "W", "W", "W", "W", "W", "W", "W", "W", "W", "W", "W", "W", "W", "W", "W", "W", "W", "W"], "cartesian_positions_angstrom": [[-1.425, 4.996, -16.924], [-6.298, 3.37, -16.903], [-3.592, 2.823, -16.909], [1.287, 4.459, -16.897], [-6.842, 6.083, -16.894], [-4.676, 8.251, -16.891], [-4.134, 5.541, -16.886], [-0.879, 2.284, -16.882], [-2.513, 3.905, -14.74], [-0.36, 6.068, -14.72], [-7.904, 4.986, -14.719], [2.899, 2.866, -14.704], [0.201, 3.393, -14.624], [-5.205, 4.456, -14.614], [-3.048, 6.612, -14.612], [-1.953, 1.216, -14.578], [-1.477, 4.977, -12.598], [-6.85, 3.964, -12.483], [-3.597, 2.774, -12.425], [1.888, 3.79, -12.386], [-4.713, 6.145, -12.329], [-0.179, 1.762, -12.323], [2.108, 4.95, -9.98], [-2.054, 4.983, -9.913], [-6.51, 3.566, -9.863], [4.232, 4.247, -8.541], [-4.314, 4.311, -8.498], [0.084, 4.349, -8.419], [-4.382, 6.473, -6.919], [0.014, 2.117, -6.958], [0.034, 6.518, -6.871], [-2.168, 2.168, -5.366], [-2.168, 6.504, -5.366], [2.168, 2.168, -5.366], [-2.168, 4.336, -3.833], [-6.504, 4.336, -3.833], [2.168, 4.336, -3.833], [4.336, 4.336, -2.3], [0.0, 4.336, -2.3], [-4.336, 4.336, -2.3], [0.0, 2.168, -0.766], [0.0, 6.504, -0.766], [-4.336, 6.504, -0.766], [-2.168, 6.504, 0.766], [2.168, 2.168, 0.766], [-2.168, 2.168, 0.766], [-6.504, 4.336, 2.3], [2.168, 4.336, 2.3], [-2.168, 4.336, 2.3], [0.0, 4.336, 3.833], [-4.336, 4.336, 3.833], [0.0, 0.0, 3.833], [0.0, 6.504, 5.366], [-4.336, 6.504, 5.366], [0.0, 2.168, 5.366], [2.16, 2.199, 6.896], [-2.164, 2.187, 6.978], [-2.162, 6.459, 6.898], [-8.499, 4.365, 9.117], [-4.503, 4.358, 9.114], [-1.34, 3.597, 9.274], [1.349, 5.133, 9.28], [-2.179, 6.587, 9.316], [-6.48, 6.476, 9.316], [-2.72, 4.908, 11.422], [2.736, 3.816, 11.423], [-4.862, 2.734, 11.481], [0.545, 1.652, 11.485], [-2.157, 2.195, 11.55], [-3.234, 7.602, 11.552], [-5.42, 5.455, 11.551], [0.01, 4.361, 11.602], [-0.532, 0.567, 13.728], [-3.788, 3.817, 13.728], [-4.327, 6.528, 13.735], [-1.622, 5.987, 13.743], [-6.495, 4.36, 13.742], [1.096, 5.438, 13.752], [1.64, 2.732, 13.744], [-1.08, 3.282, 13.754], [2.718, 3.814, 15.983], [-3.247, 7.61, 15.99], [0.548, 1.647, 15.984], [0.005, 4.359, 15.995], [-4.873, 2.733, 15.986], [-5.413, 5.44, 15.99], [-2.163, 2.191, 15.995], [-2.707, 4.902, 15.984], [-0.537, 0.563, 18.234], [-6.497, 4.355, 18.244], [1.631, 2.731, 18.232], [1.087, 5.444, 18.245], [-3.789, 3.817, 18.241], [-4.33, 6.524, 18.245], [-1.083, 3.277, 18.244], [-1.623, 5.987, 18.241]]}, "structure_relaxed_in_r2scan": {"lattice_angstrom": [[4.336, 4.336, 0.0], [-8.672, 4.336, 0.0], [1.968, -3.372, 37.344]], "species": ["W", "W", "W", "W", "W", "W", "W", "W", "W", "W", "W", "W", "W", "W", "W", "W", "Ga", "Ga", "Sb", "Ga", "Sb", "Sb", "Sb", "Sb", "Sb", "Ga", "Ga", "Ga", "Sb", "Sb", "Sb", "Ga", "Ga", "Ga", "Sb", "Sb", "Sb", "Ga", "Ga", "Ga", "Sb", "Sb", "Sb", "Ga", "Ga", "Ga", "Sb", "Sb", "Sb", "Ga", "Ga", "Ga", "Sb", "Sb", "Sb", "Ga", "Ga", "Ga", "Sb", "Sb", "Sb", "Sb", "Ga", "Ga", "W", "W", "W", "W", "W", "W", "W", "W", "W", "W", "W", "W", "W", "W", "W", "W", "W", "W", "W", "W", "W", "W", "W", "W", "W", "W", "W", "W", "W", "W", "W", "W"], "cartesian_positions_angstrom": [[-1.42, 5.023, -16.897], [-6.298, 3.387, -16.885], [-3.592, 2.854, -16.887], [1.28, 4.491, -16.875], [-6.845, 6.107, -16.875], [-4.676, 8.273, -16.877], [-4.138, 5.561, -16.867], [-0.881, 2.309, -16.863], [-2.513, 3.931, -14.693], [-0.36, 6.096, -14.661], [-7.918, 5.011, -14.685], [2.9, 2.877, -14.677], [0.207, 3.408, -14.612], [-5.212, 4.497, -14.615], [-3.061, 6.64, -14.6], [-1.937, 1.24, -14.571], [-1.533, 5.061, -12.565], [-6.805, 3.916, -12.49], [-3.56, 2.79, -12.386], [1.876, 3.909, -12.406], [-4.72, 6.146, -12.317], [-0.175, 1.813, -12.308], [2.111, 4.918, -9.956], [-2.044, 5.045, -9.898], [-6.508, 3.609, -9.859], [4.219, 4.212, -8.508], [-4.28, 4.299, -8.501], [0.084, 4.322, -8.406], [-4.375, 6.445, -6.894], [0.0, 2.096, -6.939], [0.038, 6.499, -6.866], [-2.168, 2.168, -5.366], [-2.168, 6.504, -5.366], [2.168, 2.168, -5.366], [-2.168, 4.336, -3.833], [-6.504, 4.336, -3.833], [2.168, 4.336, -3.833], [4.336, 4.336, -2.3], [0.0, 4.336, -2.3], [-4.336, 4.336, -2.3], [0.0, 2.168, -0.766], [0.0, 6.504, -0.766], [-4.336, 6.504, -0.766], [-2.168, 6.504, 0.766], [2.168, 2.168, 0.766], [-2.168, 2.168, 0.766], [-6.504, 4.336, 2.3], [2.168, 4.336, 2.3], [-2.168, 4.336, 2.3], [0.0, 4.336, 3.833], [-4.336, 4.336, 3.833], [0.0, 0.0, 3.833], [0.0, 6.504, 5.366], [-4.336, 6.504, 5.366], [0.0, 2.168, 5.366], [2.161, 2.273, 6.907], [-2.167, 2.177, 6.918], [-2.161, 6.396, 6.908], [-8.503, 4.374, 9.12], [-4.501, 4.339, 9.117], [-1.35, 3.587, 9.221], [1.354, 5.122, 9.223], [-2.159, 6.568, 9.325], [-6.509, 6.484, 9.325], [-2.727, 4.902, 11.415], [2.735, 3.814, 11.413], [-4.873, 2.746, 11.478], [0.545, 1.634, 11.478], [-2.165, 2.188, 11.502], [-3.242, 7.602, 11.532], [-5.423, 5.448, 11.53], [0.003, 4.356, 11.539], [-0.538, 0.565, 13.71], [-3.793, 3.814, 13.712], [-4.332, 6.526, 13.722], [-1.625, 5.981, 13.727], [-6.5, 4.358, 13.732], [1.091, 5.435, 13.722], [1.631, 2.734, 13.728], [-1.086, 3.28, 13.723], [2.715, 3.816, 15.967], [-3.25, 7.612, 15.972], [0.539, 1.653, 15.963], [0.001, 4.359, 15.976], [-4.869, 2.729, 15.967], [-5.417, 5.439, 15.972], [-2.166, 2.19, 15.97], [-2.709, 4.903, 15.968], [-0.54, 0.564, 18.221], [-6.502, 4.357, 18.224], [1.629, 2.732, 18.211], [1.09, 5.443, 18.226], [-3.793, 3.818, 18.222], [-4.333, 6.528, 18.225], [-1.084, 3.278, 18.222], [-1.625, 5.985, 18.221]]}}, {"contact_face": "(100)", "contact_strains_percent": [2.0, 2.0], "area_angstrom2": 94.0, "formula": "Ga36Sb37W81", "electron_barrier_eV": 0.62, "hole_barrier_eV": -0.08, "interface_energy_J_per_m2": 2.0, "rough_electron_barriers_at_the_semiconductors_upper_and_lower_faces_from_the_field_in_its_middle_eV": [0.48, 0.76], "k_mesh": [4, 4, 1], "largest_force_eV_per_angstrom": 0.066, "relaxation_settled": true, "thickest_mixed_layer_angstrom": 0.0, "contact_atoms": 81, "contact_atoms_over_3.6_angstrom_from_the_semiconductors": 45, "structure_from_the_learned_potential": {"lattice_angstrom": [[4.336, 8.672, 0.0], [-8.672, 4.336, 0.0], [-2.175, 1.294, 35.385]], "species": ["W", "W", "W", "W", "W", "W", "W", "W", "W", "W", "W", "W", "W", "W", "W", "W", "W", "W", "W", "W", "W", "W", "W", "W", "W", "W", "W", "Ga", "Ga", "Ga", "Ga", "Sb", "Sb", "Sb", "Sb", "Sb", "Sb", "Ga", "Ga", "Sb", "Sb", "Sb", "Sb", "Sb", "Ga", "Ga", "Ga", "Ga", "Ga", "Sb", "Sb", "Sb", "Sb", "Sb", "Ga", "Ga", "Ga", "Ga", "Ga", "Sb", "Sb", "Sb", "Sb", "Sb", "Ga", "Ga", "Ga", "Ga", "Ga", "Sb", "Sb", "Sb", "Sb", "Sb", "Ga", "Ga", "Ga", "Ga", "Ga", "Sb", "Sb", "Sb", "Sb", "Sb", "Ga", "Ga", "Ga", "Ga", "Ga", "Ga", "Sb", "Sb", "Sb", "Sb", "Sb", "Sb", "Ga", "Ga", "Ga", "Ga", "W", "W", "W", "W", "W", "W", "W", "W", "W", "W", "W", "W", "W", "W", "W", "W", "W", "W", "W", "W", "W", "W", "W", "W", "W", "W", "W", "W", "W", "W", "W", "W", "W", "W", "W", "W", "W", "W", "W", "W", "W", "W", "W", "W", "W", "W", "W", "W", "W", "W", "W", "W", "W", "W"], "cartesian_positions_angstrom": [[-0.383, 3.253, -14.874], [-6.157, 6.143, -14.854], [-3.276, 4.701, -14.854], [-7.604, 3.252, -14.863], [-4.719, 1.81, -14.867], [-1.826, 0.36, -14.876], [1.064, 6.144, -14.873], [-1.831, 7.59, -14.86], [-4.714, 9.034, -14.848], [-5.43, 3.981, -13.255], [-2.554, 2.53, -13.295], [1.802, 3.988, -13.279], [-3.996, 6.877, -13.257], [0.339, 1.084, -13.3], [-1.107, 5.417, -13.289], [0.342, 8.317, -13.313], [-2.569, 9.762, -13.256], [3.235, 6.863, -13.284], [-7.631, 3.249, -11.786], [-0.381, 3.228, -11.832], [-3.244, 4.677, -11.759], [-6.164, 6.192, -11.77], [-4.704, 1.797, -11.802], [1.096, 6.138, -11.819], [-1.838, 7.613, -11.793], [-1.827, 0.351, -11.805], [-4.744, 9.074, -11.731], [-5.491, 3.98, -10.335], [0.313, 8.259, -10.431], [-1.04, 5.458, -10.409], [0.384, 1.085, -10.398], [-3.992, 6.872, -10.111], [-2.453, 9.828, -10.001], [1.638, 3.975, -9.974], [3.232, 6.956, -10.002], [-2.54, 2.386, -10.083], [-5.159, 4.308, -7.648], [-2.641, 4.537, -8.496], [-0.172, 4.37, -7.664], [-0.015, 10.391, -6.9], [-4.33, 7.315, -6.824], [-4.333, 10.352, -6.879], [0.014, 1.868, -6.944], [0.037, 6.847, -6.912], [2.168, 6.504, -5.366], [-2.168, 2.168, -5.366], [-2.168, 6.504, -5.366], [-2.168, 10.84, -5.366], [-6.504, 6.504, -5.366], [2.168, 8.672, -3.833], [-2.168, 4.336, -3.833], [-2.168, 8.672, -3.833], [-6.504, 4.336, -3.833], [-6.504, 8.672, -3.833], [-4.336, 8.672, -2.3], [0.0, 0.0, -2.3], [0.0, 4.336, -2.3], [0.0, 8.672, -2.3], [-4.336, 4.336, -2.3], [-4.336, 10.84, -0.766], [0.0, 2.168, -0.766], [0.0, 6.504, -0.766], [0.0, 10.84, -0.766], [-4.336, 6.504, -0.766], [-2.168, 6.504, 0.766], [-2.168, 10.84, 0.766], [-6.504, 6.504, 0.766], [2.168, 6.504, 0.766], [-2.168, 2.168, 0.766], [-2.168, 8.672, 2.3], [-6.504, 4.336, 2.3], [-6.504, 8.672, 2.3], [2.168, 8.672, 2.3], [-2.168, 4.336, 2.3], [0.0, 4.336, 3.833], [0.0, 8.672, 3.833], [-4.336, 4.336, 3.833], [-4.336, 8.672, 3.833], [0.0, 0.0, 3.833], [0.0, 6.504, 5.366], [0.0, 10.84, 5.366], [-4.336, 6.504, 5.366], [-4.336, 10.84, 5.366], [0.0, 2.168, 5.366], [-6.494, 6.545, 6.882], [2.23, 6.596, 6.976], [-2.197, 3.158, 6.722], [-2.223, 5.821, 7.037], [-2.162, 10.822, 6.856], [2.021, -0.028, 7.95], [2.246, 9.266, 8.051], [-0.445, 5.313, 9.414], [-1.835, 9.516, 9.418], [-4.521, 3.897, 9.501], [2.518, 3.661, 9.383], [3.864, 6.66, 9.477], [1.022, 1.021, 9.922], [-1.743, 2.488, 9.932], [-3.175, 6.664, 9.54], [0.913, 8.061, 9.918], [-4.0, 8.846, 11.157], [0.388, 3.165, 11.233], [1.779, 5.9, 11.21], [-2.513, 4.574, 11.286], [-5.393, 6.003, 11.26], [-1.143, 7.422, 11.254], [-2.542, 11.751, 11.139], [0.292, 10.355, 11.198], [3.185, 8.855, 11.136], [1.061, 0.926, 12.704], [2.516, 3.826, 12.737], [-0.378, 5.276, 12.752], [-1.827, 2.38, 12.736], [-1.843, 9.618, 12.691], [-4.732, 3.808, 12.703], [-3.283, 6.717, 12.724], [3.958, 6.704, 12.662], [1.062, 8.154, 12.698], [-4.0, 8.888, 14.287], [1.787, 5.994, 14.293], [0.336, 3.09, 14.303], [-2.554, 4.539, 14.318], [-5.45, 5.984, 14.308], [-1.106, 7.441, 14.308], [-2.561, 11.77, 14.27], [0.336, 10.325, 14.282], [3.228, 8.876, 14.268], [-3.278, 6.714, 15.844], [-0.384, 5.268, 15.853], [2.506, 3.821, 15.847], [-4.727, 3.821, 15.836], [-1.832, 2.371, 15.844], [1.056, 0.926, 15.837], [-1.834, 9.606, 15.829], [1.06, 8.159, 15.832], [3.948, 6.715, 15.827], [-5.448, 5.991, 17.412], [-2.556, 4.544, 17.411], [0.337, 3.098, 17.413], [-2.559, 11.772, 17.401], [0.334, 10.326, 17.4], [3.227, 8.879, 17.403], [-4.003, 8.884, 17.408], [-1.11, 7.437, 17.408], [1.783, 5.991, 17.41], [1.057, 0.933, 18.985], [-4.727, 3.824, 18.97], [-1.83, 2.376, 18.973], [3.948, 6.715, 18.981], [-1.837, 9.605, 18.966], [1.06, 8.159, 18.972], [2.503, 3.825, 18.984], [-3.282, 6.716, 18.977], [-0.386, 5.268, 18.981]]}, "structure_relaxed_in_r2scan": {"lattice_angstrom": [[4.336, 8.672, 0.0], [-8.672, 4.336, 0.0], [-2.083, 1.3, 35.275]], "species": ["W", "W", "W", "W", "W", "W", "W", "W", "W", "W", "W", "W", "W", "W", "W", "W", "W", "W", "W", "W", "W", "W", "W", "W", "W", "W", "W", "Ga", "Ga", "Ga", "Ga", "Sb", "Sb", "Sb", "Sb", "Sb", "Sb", "Ga", "Ga", "Sb", "Sb", "Sb", "Sb", "Sb", "Ga", "Ga", "Ga", "Ga", "Ga", "Sb", "Sb", "Sb", "Sb", "Sb", "Ga", "Ga", "Ga", "Ga", "Ga", "Sb", "Sb", "Sb", "Sb", "Sb", "Ga", "Ga", "Ga", "Ga", "Ga", "Sb", "Sb", "Sb", "Sb", "Sb", "Ga", "Ga", "Ga", "Ga", "Ga", "Sb", "Sb", "Sb", "Sb", "Sb", "Ga", "Ga", "Ga", "Ga", "Ga", "Ga", "Sb", "Sb", "Sb", "Sb", "Sb", "Sb", "Ga", "Ga", "Ga", "Ga", "W", "W", "W", "W", "W", "W", "W", "W", "W", "W", "W", "W", "W", "W", "W", "W", "W", "W", "W", "W", "W", "W", "W", "W", "W", "W", "W", "W", "W", "W", "W", "W", "W", "W", "W", "W", "W", "W", "W", "W", "W", "W", "W", "W", "W", "W", "W", "W", "W", "W", "W", "W", "W", "W"], "cartesian_positions_angstrom": [[-0.415, 3.26, -14.834], [-6.193, 6.148, -14.816], [-3.31, 4.707, -14.815], [-7.639, 3.257, -14.822], [-4.754, 1.82, -14.827], [-1.858, 0.369, -14.836], [1.031, 6.149, -14.842], [-1.863, 7.599, -14.827], [-4.749, 9.039, -14.811], [-5.47, 3.986, -13.21], [-2.588, 2.54, -13.239], [1.767, 3.989, -13.233], [-4.032, 6.879, -13.224], [0.31, 1.088, -13.246], [-1.143, 5.426, -13.242], [0.305, 8.314, -13.262], [-2.593, 9.769, -13.215], [3.204, 6.866, -13.237], [-7.674, 3.239, -11.77], [-0.421, 3.23, -11.832], [-3.286, 4.685, -11.736], [-6.199, 6.192, -11.761], [-4.733, 1.81, -11.79], [1.06, 6.132, -11.822], [-1.891, 7.617, -11.785], [-1.855, 0.359, -11.811], [-4.759, 9.076, -11.713], [-5.569, 3.973, -10.252], [0.272, 8.228, -10.388], [-1.064, 5.45, -10.363], [0.363, 1.086, -10.271], [-4.025, 6.874, -10.063], [-2.468, 9.833, -9.931], [1.639, 3.965, -9.96], [3.19, 6.978, -9.93], [-2.576, 2.384, -10.054], [-5.135, 4.279, -7.651], [-2.615, 4.555, -8.476], [-0.161, 4.388, -7.679], [-0.013, 10.367, -6.897], [-4.336, 7.302, -6.849], [-4.324, 10.328, -6.865], [0.027, 1.857, -7.041], [0.063, 6.842, -6.916], [2.168, 6.504, -5.366], [-2.168, 2.168, -5.366], [-2.168, 6.504, -5.366], [-2.168, 10.84, -5.366], [-6.504, 6.504, -5.366], [2.168, 8.672, -3.833], [-2.168, 4.336, -3.833], [-2.168, 8.672, -3.833], [-6.504, 4.336, -3.833], [-6.504, 8.672, -3.833], [-4.336, 8.672, -2.3], [0.0, 0.0, -2.3], [0.0, 4.336, -2.3], [0.0, 8.672, -2.3], [-4.336, 4.336, -2.3], [-4.336, 10.84, -0.766], [0.0, 2.168, -0.766], [0.0, 6.504, -0.766], [0.0, 10.84, -0.766], [-4.336, 6.504, -0.766], [-2.168, 6.504, 0.766], [-2.168, 10.84, 0.766], [-6.504, 6.504, 0.766], [2.168, 6.504, 0.766], [-2.168, 2.168, 0.766], [-2.168, 8.672, 2.3], [-6.504, 4.336, 2.3], [-6.504, 8.672, 2.3], [2.168, 8.672, 2.3], [-2.168, 4.336, 2.3], [0.0, 4.336, 3.833], [0.0, 8.672, 3.833], [-4.336, 4.336, 3.833], [-4.336, 8.672, 3.833], [0.0, 0.0, 3.833], [0.0, 6.504, 5.366], [0.0, 10.84, 5.366], [-4.336, 6.504, 5.366], [-4.336, 10.84, 5.366], [0.0, 2.168, 5.366], [-6.49, 6.453, 6.886], [2.166, 6.315, 7.026], [-2.184, 3.177, 6.809], [-2.272, 5.92, 7.03], [-2.161, 10.779, 6.822], [2.017, -0.13, 7.996], [2.591, 9.172, 7.987], [-0.357, 5.339, 9.389], [-1.761, 9.504, 9.373], [-4.43, 3.92, 9.469], [2.584, 3.682, 9.311], [3.945, 6.702, 9.447], [1.039, 1.09, 9.846], [-1.675, 2.526, 9.745], [-3.08, 6.667, 9.468], [1.014, 8.09, 9.781], [-3.935, 8.879, 11.129], [0.449, 3.196, 11.212], [1.863, 5.931, 11.215], [-2.442, 4.584, 11.291], [-5.328, 6.026, 11.253], [-1.055, 7.435, 11.24], [-2.479, 11.821, 11.087], [0.346, 10.369, 11.189], [3.235, 8.885, 11.138], [1.129, 0.944, 12.655], [2.596, 3.839, 12.68], [-0.302, 5.297, 12.694], [-1.762, 2.387, 12.66], [-1.78, 9.639, 12.634], [-4.671, 3.828, 12.641], [-3.205, 6.738, 12.673], [4.034, 6.731, 12.629], [1.137, 8.178, 12.652], [-3.93, 8.906, 14.235], [1.856, 6.014, 14.248], [0.402, 3.109, 14.25], [-2.49, 4.557, 14.266], [-5.381, 6.002, 14.259], [-1.045, 7.459, 14.254], [-2.493, 11.789, 14.223], [0.399, 10.341, 14.237], [3.293, 8.896, 14.228], [-3.212, 6.731, 15.787], [-0.317, 5.283, 15.789], [2.571, 3.839, 15.785], [-4.668, 3.837, 15.776], [-1.773, 2.39, 15.783], [1.116, 0.945, 15.782], [-1.773, 9.63, 15.772], [1.122, 8.18, 15.776], [4.012, 6.735, 15.774], [-5.389, 6.009, 17.357], [-2.496, 4.559, 17.351], [0.396, 3.115, 17.349], [-2.497, 11.788, 17.344], [0.394, 10.342, 17.346], [3.286, 8.896, 17.343], [-3.943, 8.9, 17.347], [-1.05, 7.454, 17.347], [1.842, 6.006, 17.353], [1.118, 0.948, 18.923], [-4.667, 3.839, 18.916], [-1.768, 2.39, 18.917], [4.007, 6.73, 18.923], [-1.779, 9.62, 18.908], [1.12, 8.17, 18.915], [2.562, 3.84, 18.925], [-3.223, 6.728, 18.915], [-0.325, 5.282, 18.923]]}}, {"contact_face": "(211)", "contact_strains_percent": [5.3, -3.2], "area_angstrom2": 75.2, "formula": "Ga27Sb26W61", "electron_barrier_eV": 0.3, "hole_barrier_eV": 0.23, "interface_energy_J_per_m2": 2.0, "rough_electron_barriers_at_the_semiconductors_upper_and_lower_faces_from_the_field_in_its_middle_eV": [0.55, 0.06], "k_mesh": [4, 4, 1], "largest_force_eV_per_angstrom": 0.056, "relaxation_settled": true, "thickest_mixed_layer_angstrom": 0.0, "contact_atoms": 61, "contact_atoms_over_3.6_angstrom_from_the_semiconductors": 36, "structure_from_the_learned_potential": {"lattice_angstrom": [[8.672, 0.0, 0.0], [0.0, 8.672, 0.0], [-1.687, -0.089, 32.288]], "species": ["W", "W", "W", "W", "W", "W", "W", "W", "W", "W", "W", "W", "W", "W", "W", "W", "W", "W", "Ga", "Ga", "Ga", "Ga", "Sb", "Sb", "Sb", "Sb", "Sb", "Sb", "Ga", "Ga", "Ga", "Ga", "Sb", "Sb", "Sb", "Sb", "Ga", "Ga", "Ga", "Ga", "Sb", "Sb", "Sb", "Sb", "Ga", "Ga", "Ga", "Ga", "Sb", "Sb", "Sb", "Sb", "Ga", "Ga", "Ga", "Ga", "Sb", "Sb", "Sb", "Sb", "Ga", "Ga", "Ga", "Ga", "Ga", "Sb", "Ga", "Sb", "Sb", "Sb", "W", "Ga", "W", "W", "W", "W", "W", "W", "W", "W", "W", "W", "W", "W", "W", "W", "W", "W", "W", "W", "W", "W", "W", "W", "W", "W", "W", "W", "W", "W", "W", "W", "W", "W", "W", "W", "W", "W", "W", "W", "W", "W", "W", "W"], "cartesian_positions_angstrom": [[8.406, 2.289, -12.439], [8.405, 6.625, -12.439], [2.604, 2.288, -12.412], [2.604, 6.624, -12.412], [5.502, 2.289, -12.422], [5.501, 6.625, -12.422], [7.406, 0.122, -11.194], [7.406, 4.459, -11.194], [1.598, 0.119, -11.178], [1.598, 4.456, -11.177], [4.49, 4.458, -11.134], [4.49, 0.121, -11.134], [6.448, 2.297, -9.97], [6.448, 6.633, -9.969], [3.622, 6.622, -9.852], [3.622, 2.286, -9.853], [0.607, 2.292, -9.852], [0.608, 6.628, -9.852], [5.236, 0.063, -8.61], [5.236, 4.398, -8.61], [7.82, 0.066, -8.609], [7.82, 4.402, -8.609], [2.16, 0.084, -8.473], [2.16, 4.42, -8.473], [4.37, 6.474, -6.978], [4.37, 2.138, -6.978], [-0.038, 6.473, -6.972], [-0.038, 2.137, -6.972], [6.504, 2.168, -5.366], [6.504, 6.504, -5.366], [2.168, 2.168, -5.366], [2.168, 6.504, -5.366], [6.504, 4.336, -3.833], [6.504, 8.672, -3.833], [2.168, 4.336, -3.833], [2.168, 8.672, -3.833], [0.0, 0.0, -2.3], [0.0, 4.336, -2.3], [4.336, 0.0, -2.3], [4.336, 4.336, -2.3], [0.0, 2.168, -0.766], [0.0, 6.504, -0.766], [4.336, 2.168, -0.766], [4.336, 6.504, -0.766], [2.168, 6.504, 0.766], [2.168, 2.168, 0.766], [6.504, 6.504, 0.766], [6.504, 2.168, 0.766], [2.168, 8.672, 2.3], [2.168, 4.336, 2.3], [6.504, 8.672, 2.3], [6.504, 4.336, 2.3], [4.336, 4.336, 3.833], [4.336, 0.0, 3.833], [0.0, 4.336, 3.833], [0.0, 0.0, 3.833], [4.336, 6.504, 5.366], [4.336, 2.168, 5.366], [0.0, 6.504, 5.366], [0.0, 2.168, 5.366], [8.599, 8.587, 7.702], [6.44, 2.086, 7.01], [6.465, 6.714, 6.787], [2.214, 1.242, 6.789], [2.38, 7.249, 7.122], [6.169, 4.673, 8.501], [6.028, 8.399, 8.535], [3.328, 2.159, 9.284], [0.202, 2.239, 9.468], [0.184, 6.437, 9.525], [6.037, 2.129, 9.655], [3.374, 6.557, 9.504], [4.777, 8.701, 10.862], [1.867, 4.328, 10.891], [1.876, 8.75, 10.935], [4.724, 4.364, 10.844], [7.642, 4.357, 10.934], [7.699, 8.683, 10.929], [6.692, 6.529, 12.084], [3.838, 2.196, 12.134], [0.924, 2.197, 12.212], [0.956, 6.528, 12.177], [6.713, 2.196, 12.188], [3.826, 6.53, 12.126], [2.826, 8.705, 13.401], [2.828, 4.358, 13.397], [5.716, 4.371, 13.411], [-0.072, 8.694, 13.443], [5.72, 8.69, 13.415], [-0.064, 4.37, 13.452], [4.765, 2.197, 14.695], [4.758, 6.532, 14.694], [1.884, 2.196, 14.725], [1.881, 6.533, 14.712], [7.653, 2.197, 14.724], [7.647, 6.532, 14.693], [3.797, 8.7, 15.996], [3.796, 4.367, 15.993], [0.907, 8.697, 16.003], [0.906, 4.37, 16.001], [6.681, 8.698, 15.997], [6.679, 4.369, 15.997], [2.84, 6.534, 17.284], [2.841, 2.198, 17.284], [-0.047, 6.534, 17.284], [-0.048, 2.198, 17.284], [5.731, 6.534, 17.279], [5.73, 2.198, 17.28], [1.87, 4.367, 18.584], [1.87, 8.703, 18.584], [7.656, 4.367, 18.568], [7.655, 8.702, 18.568], [4.758, 4.368, 18.573], [4.758, 8.703, 18.573]]}, "structure_relaxed_in_r2scan": {"lattice_angstrom": [[8.672, 0.0, 0.0], [0.0, 8.672, 0.0], [-1.715, -0.043, 32.256]], "species": ["W", "W", "W", "W", "W", "W", "W", "W", "W", "W", "W", "W", "W", "W", "W", "W", "W", "W", "Ga", "Ga", "Ga", "Ga", "Sb", "Sb", "Sb", "Sb", "Sb", "Sb", "Ga", "Ga", "Ga", "Ga", "Sb", "Sb", "Sb", "Sb", "Ga", "Ga", "Ga", "Ga", "Sb", "Sb", "Sb", "Sb", "Ga", "Ga", "Ga", "Ga", "Sb", "Sb", "Sb", "Sb", "Ga", "Ga", "Ga", "Ga", "Sb", "Sb", "Sb", "Sb", "Ga", "Ga", "Ga", "Ga", "Ga", "Sb", "Ga", "Sb", "Sb", "Sb", "W", "Ga", "W", "W", "W", "W", "W", "W", "W", "W", "W", "W", "W", "W", "W", "W", "W", "W", "W", "W", "W", "W", "W", "W", "W", "W", "W", "W", "W", "W", "W", "W", "W", "W", "W", "W", "W", "W", "W", "W", "W", "W", "W", "W"], "cartesian_positions_angstrom": [[8.421, 2.238, -12.424], [8.415, 6.576, -12.426], [2.61, 2.239, -12.398], [2.61, 6.575, -12.4], [5.505, 2.236, -12.41], [5.505, 6.574, -12.412], [7.415, 0.071, -11.171], [7.414, 4.405, -11.168], [1.604, 0.066, -11.141], [1.606, 4.409, -11.142], [4.487, 4.406, -11.14], [4.485, 0.072, -11.14], [6.477, 2.242, -9.98], [6.478, 6.581, -9.979], [3.711, 6.57, -9.8], [3.704, 2.238, -9.811], [0.646, 2.237, -9.855], [0.649, 6.569, -9.862], [5.3, 0.062, -8.607], [5.302, 4.393, -8.606], [7.86, 0.043, -8.554], [7.859, 4.379, -8.548], [2.228, 0.064, -8.458], [2.222, 4.399, -8.453], [4.352, 6.54, -6.962], [4.353, 2.207, -6.962], [-0.023, 6.52, -6.957], [-0.026, 2.182, -6.957], [6.504, 2.168, -5.366], [6.504, 6.504, -5.366], [2.168, 2.168, -5.366], [2.168, 6.504, -5.366], [6.504, 4.336, -3.833], [6.504, 8.672, -3.833], [2.168, 4.336, -3.833], [2.168, 8.672, -3.833], [0.0, 0.0, -2.3], [0.0, 4.336, -2.3], [4.336, 0.0, -2.3], [4.336, 4.336, -2.3], [0.0, 2.168, -0.766], [0.0, 6.504, -0.766], [4.336, 2.168, -0.766], [4.336, 6.504, -0.766], [2.168, 6.504, 0.766], [2.168, 2.168, 0.766], [6.504, 6.504, 0.766], [6.504, 2.168, 0.766], [2.168, 8.672, 2.3], [2.168, 4.336, 2.3], [6.504, 8.672, 2.3], [6.504, 4.336, 2.3], [4.336, 4.336, 3.833], [4.336, 0.0, 3.833], [0.0, 4.336, 3.833], [0.0, 0.0, 3.833], [4.336, 6.504, 5.366], [4.336, 2.168, 5.366], [0.0, 6.504, 5.366], [0.0, 2.168, 5.366], [8.583, 8.687, 7.815], [6.418, 2.046, 7.033], [6.467, 6.741, 6.806], [2.24, 1.147, 6.685], [2.382, 7.209, 7.117], [6.139, 4.681, 8.543], [6.048, 8.366, 8.61], [3.258, 2.153, 9.243], [0.097, 2.269, 9.464], [0.204, 6.432, 9.526], [5.933, 2.141, 9.666], [3.419, 6.566, 9.458], [4.69, 8.715, 10.867], [1.828, 4.325, 10.919], [1.835, 8.734, 10.956], [4.635, 4.372, 10.849], [7.586, 4.366, 10.956], [7.658, 8.695, 10.951], [6.616, 6.536, 12.08], [3.791, 2.192, 12.118], [0.883, 2.196, 12.197], [0.917, 6.531, 12.185], [6.674, 2.198, 12.177], [3.777, 6.532, 12.127], [2.773, 8.7, 13.41], [2.775, 4.365, 13.405], [5.658, 4.364, 13.412], [-0.132, 8.697, 13.449], [5.667, 8.691, 13.418], [-0.123, 4.368, 13.457], [4.73, 2.195, 14.68], [4.716, 6.531, 14.688], [1.841, 2.194, 14.716], [1.832, 6.532, 14.713], [7.609, 2.197, 14.721], [7.606, 6.532, 14.672], [3.753, 8.694, 15.992], [3.75, 4.366, 15.991], [0.863, 8.697, 16.005], [0.861, 4.368, 16.002], [6.633, 8.698, 16.006], [6.629, 4.366, 16.002], [2.806, 6.53, 17.274], [2.807, 2.197, 17.272], [-0.077, 6.53, 17.28], [-0.08, 2.196, 17.271], [5.704, 6.53, 17.268], [5.696, 2.196, 17.274], [1.841, 4.361, 18.579], [1.84, 8.7, 18.579], [7.622, 4.36, 18.559], [7.622, 8.7, 18.559], [4.724, 4.364, 18.566], [4.722, 8.7, 18.566]]}}], "notes_on_the_results": {"notes": ["at electron barriers under 0.20 eV the Fermi level is inside r²SCAN's own conduction band, whose electrons may hold the barrier up", "at hole barriers under −0.07 eV the Fermi level is inside r²SCAN's own valence band, whose holes may hold the barrier up", "the calculated gap is 0.2 to 0.4 eV narrower than the measured one"]}, "run_times": ["structure search with the learned potential PET-MAD, 4 runs (63 to 154 atoms): 287 to 696 s each on 16 vCPUs (AMD EPYC, Intel Xeon).", "r²SCAN relaxation in our DFT code, 3 runs (96 to 154 atoms): 119 to 318 s each on 16 vCPUs (AMD EPYC).", "r²SCAN single point in our DFT code (96 atoms): 1,021 s on 16 vCPUs (Intel Xeon).", "r²SCAN single point in our DFT code (154 atoms): 173 s on 60 vCPUs (AMD EPYC).", "r²SCAN single point in our DFT code (114 atoms): 247 s on 16 vCPUs (Intel Xeon)."]}